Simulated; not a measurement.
{"formula": "Ac2MnScO6", "space_group": "P4/mmm", "property": "magnetic ground state among collinear orders", "method": {"name": "r²SCAN+U (U = 1.7 eV on Mn)", "program": "dft", "known_error": "On oxides and halides with a U in our tests, it told rightly whether a magnet has a net moment or is an antiferromagnet in 158 of 184, missed measured ordered moments by 0.3 μB on average, and gave an order to 10 of 11 that really have none."}, "notes": ["The moments are spins alone, and a site's is that within a sphere whose radius is about 0.4 of its atom's shortest bond.", "The values with spin–orbit coupling rest on a further run, with no atom moved and the spins started along c. All the others leave it out.", "The polarisation is averaged over about 0.1 eV."], "caution": "Some of these results are doubtful; see the notes after them.", "structure": {"cell": {"a": 4.064, "c": 7.962}, "sites": [["Mn", "1a", 0, 0, 0], ["Sc", "1b", 0, 0, 0.5], ["Ac", "2h", 0.5, 0.5, 0.243], ["O", "2e", 0, 0.5, 0.5], ["O", "2f", 0, 0.5, 0], ["O", "2g", 0, 0, 0.241]], "relaxed_in": "r²SCAN+U (U = 1.7 eV on Mn)", "starting_structure": "a calculated one from the Alexandria database"}, "values": {"magnetic_order": "ferromagnetic", "kind_of_order_is_decided_in_this_method": false, "net_moment_μB_per_formula_unit": 4.0, "magnetisation_T": 0.35, "site_moments_μB": {"Mn": 3.4}, "spin_polarisation_at_fermi_level_percent": 100, "whole_band_gap_of_the_insulating_spin_eV": 4.06, "with_spin_orbit": {"sizes_of_spin_moments_μB": {"Mn": 3.39}, "net_spin_moment_μB_per_formula_unit": 4.0}, "without_it_on_the_same_k_points": {"sizes_of_spin_moments_μB": {"Mn": 3.4}, "net_spin_moment_μB_per_formula_unit": 4.0}, "list_of_orders": [{"order": "spins opposed in none of the Mn–Mn pairs at 4.06 Å and all at 7.96 Å", "energy_meV_per_magnetic_atom": -0.4}, {"order": "spins opposed in none of the Mn–Mn pairs at 4.06 Å and half at 7.96 Å", "energy_meV_per_magnetic_atom": -0.2}, {"order": "parallel spins", "energy_meV_per_magnetic_atom": 0}, {"order": "spins opposed in 1/4 of the Mn–Mn pairs at 4.06 Å and none at 7.96 Å", "energy_meV_per_magnetic_atom": 41}, {"order": "spins opposed in all of the Mn–Mn pairs at 4.06 Å and all at 7.96 Å", "energy_meV_per_magnetic_atom": 158}]}, "ground_state": {"method": "r²SCAN+U", "program": "dft", "energy_above_hull_meV_per_atom": 49}, "notes_on_the_results": {"notes": ["By their coarse meshes of k-points, the list's energies can be several meV off.", "The pairs that O bridges at over 140° are Mn–O–Mn at 4.06 Å (180°).", "This is the lowest state found from eight collinear starts. The list's distances and energies, per Mn, are from rougher runs with fewer k-points, on the structure relaxed from parallel spins. With the full k-points, and relaxed only where that promised a gain, the best other state lies 4.6 meV per Mn higher. The list leaves out further states, from +126 up.", "The Mn ions lie on a symmetry axis and, by a rough count from the net moment, may have their d level partly filled, and no run started from a Jahn–Teller distortion that alternates from ion to ion. So r²SCAN+U could have missed a gap that needs such a distortion, or an order of the orbitals or charges.", "The electrons with a U may settle in several states, and this is the lowest that a search found in this cell.", "It is a half-metal, with its gap in the minority spin.", "The crystal comes out as a metal with its U, which suits insulators: a U favours moments, and an order of charges or orbitals that would open a gap can be missed."]}}